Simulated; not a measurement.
{"formula": "Ag2CrO4", "space_group": "I-42m", "property": "relaxed structure and formation energy", "method": {"name": "r²SCAN", "program": "dft", "known_error": "On oxides and halides in our tests, it missed measured formation enthalpies by 0.07 eV per atom and volumes by 1% on average. Its competing phases and elements may have used any of our builds. Put on one zero, their energies agreed within 0.13 meV per atom in nine of ten, but about one magnetic run in fifty ended in another state."}, "notes": ["A learned potential took the relaxation's first steps, and DFT finished it. No distortion of lower symmetry was looked for, except any that an order of spins or orbitals brings, so the crystal may be unstable against one.", "The hull is built from a list of measured and predicted phases of these elements, in the same method. Most of those were relaxed by a learned potential and then loosely by DFT, which in a few left the potential's cell as it was.", "In our tests the cohesive energies of 22 transition metals missed by 0.4 eV per atom on average, and a compound carries its elements' errors in proportion.", "The formation energy is relative to fcc Ag, antiferromagnetic bcc Cr and O₂ molecules.", "The gap in r²SCAN is typically 20 to 30% too narrow, by our tests."], "values": {"formation_energy_eV_per_atom": -1.12, "energy_above_hull_meV_per_atom": 52, "cohesive_energy_eV_per_atom": 4.06, "band_gap_eV": 1.18, "gap_is_direct": true, "least_direct_gap_eV": 1.18, "density_g_per_cm3": 4.59, "volume_Å3_per_atom": 17.13, "magnetic_order": "none", "dimensions_of_bonding": 3, "is_polar": false, "nearest_neighbours_Å": {"Cr–O": 1.66, "Ag–O": 2.28}, "neighbours": {"Ag": "4 O at 2.28 Å [AgO₄ tetrahedron, angles 102 to 126°]", "Cr": "4 O at 1.66 Å [CrO₄ tetrahedron]", "O": "1 Cr at 1.66 Å and 2 Ag at 2.28 Å"}, "shortest_distances_of_other_pairs_Å": {"Ag–Cr": 3.39, "Ag–Ag": 3.89}, "lowest_mixture_of_other_formulas": [{"formula": "Ag2Cr2O7", "space_group": "P-1", "share_of_atoms": 0.786, "formation_energy_eV_per_atom": -1.38, "structure_is_from": "the Materials Project"}, {"formula": "Ag2O", "space_group": "Pn-3m", "share_of_atoms": 0.214, "formation_energy_eV_per_atom": -0.148, "structure_is_from": "the Materials Project"}], "energy_above_that_mixture_meV_per_atom": -4}, "measured": ["Measured on Ag2CrO4 (phase not stated): band gap 1.8 eV (approximate value).", "Measured on Ag2CrO4 (Pnma): band gap 1.75 eV.", "Measured on Ag2CrO4 (Pnma): band gap 1.8 eV.", "Measured on Ag2CrO4 (Pnma): density 5.63 g/cm³ (298 K).", "Measured on Ag2CrO4 (Pnma): density 5.62 g/cm³ (298 K).", "Measured on Ag2CrO4 (orthorhombic, Pnma): density 5.625 g/cm³.", "Measured on Ag2CrO4 (Pnma): formation enthalpy -712 kJ/mol (298 K).", "Measured on Ag2CrO4 (Pnma): formation enthalpy -731.74 kJ/mol (298 K).", "Measured on Ag2CrO4 (Pnma): formation enthalpy -712 kJ/mol, or -1.05 eV/atom (298 K).", "Measured on CrAg2O4 (Pnma): volume 13.99 Å³/atom (diffraction)."], "structure": {"cell": {"a": 5.496, "c": 7.939}, "sites": [["Ag", "4d", 0, 0.5, 0.25], ["Cr", "2a", 0, 0, 0], ["O", "8i", 0.1751, 0.1751, 0.119]], "relaxed_in": "r²SCAN", "before_relaxation": {"source": "a calculated one from the Alexandria database", "space_group": "I-42m", "cell": {"a": 5.507, "c": 8.357}, "sites": [["Ag", "4d", 0, 0.5, 0.25], ["Cr", "2a", 0, 0, 0], ["O", "8i", 0.177, 0.177, 0.1158]]}}, "notes_on_the_results": {"notes": ["Through its 4 O, Ag shares corners with 4 Ag (Ag–O–Ag 117°) and 4 Cr. Through its 4 O, Cr shares corners with 8 Ag.", "The crystal lies 52 meV per atom above another structure of this formula, one built by analogy with a form of Ag₂MoO₄, in space group Fd-3m. That structure has a formation energy of −1.172 eV per atom and 13.0 Å³ per atom, and is listed with 14 atoms in its primitive cell. On its own mesh of k-points, that structure's gap is 1.5 eV in r²SCAN.", "Another structure of this formula, a measured one (COD 1509782) in space group Pnma, lies 50 meV per atom below the crystal.", "No moments survive from a start with parallel spins.", "The band gap is direct, at the zone-boundary point k = (0, 0, 1). Here k is in the reciprocal axes of the conventional cell."]}, "run_times": {"relaxation_and_ground_state": ["The learned potential PET-OMat, first guess at the structure, which DFT may not use (7 atoms): 15 s on 4 vCPUs (AMD EPYC).", "r²SCAN single point, 2 runs (7 atoms): 9 s (7×7×7 k-mesh) and 11 s (75 k-points, spin-polarised) on 4 vCPUs (AMD EPYC).", "r²SCAN relaxation (7 atoms, 75 k-points, 9 steps): 12 s on 4 vCPUs (AMD EPYC).", "r²SCAN single point with band energies, 2 runs (7 atoms, 75 k-points): 5 s (bands at 3 k-points) and 9 s (bands at 63 k-points) on 4 vCPUs (AMD EPYC).", "Together these used 4.1 vCPU-minutes."]}}